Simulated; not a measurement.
{"formula": "ScMgGaAl", "space_group": "Pmmm", "property": "electric field gradients and quadrupole couplings", "method": {"name": "r²SCAN", "program": "dft", "known_error": "In our tests on 74 crystals, 83 quadrupole couplings of various elements lay typically 10% from the measured ones, and within 25% four times in five, though small ones can be far off."}, "notes": ["The gradients are for atoms at rest. Vzz is the tensor's principal value of largest size. A coupling is the size of eQVzz/h, for the isotope's tabulated quadrupole moment Q (Stone, IAEA, INDC(NDS)-0833, 2021)."], "caution": "Some of these results are doubtful; see the notes after them.", "structure": {"cell": {"a": 4.117, "b": 4.198, "c": 4.213}, "sites": [["Sc", "1a", 0, 0, 0], ["Mg", "1g", 0, 0.5, 0.5], ["Ga", "1f", 0.5, 0.5, 0], ["Al", "1d", 0.5, 0, 0.5]], "relaxed_in": "r²SCAN", "starting_structure": "a calculated one from the Alexandria database"}, "values": {"sites": {"Sc": {"Vzz_1e21_V_per_m2": -0.63, "asymmetry": 0.49, "isotope": "45Sc", "quadrupole_coupling_size_MHz": 3.36, "highest_NQR_line_MHz": 0.702}, "Mg": {"Vzz_1e21_V_per_m2": -0.53, "asymmetry": 0.97, "isotope": "25Mg", "quadrupole_coupling_size_MHz": 2.55, "highest_NQR_line_MHz": 0.679}, "Ga": {"Vzz_1e21_V_per_m2": 5.92, "asymmetry": 0.82, "isotope": "69Ga", "quadrupole_coupling_size_MHz": 24.5, "highest_NQR_line_MHz": 13.5}, "Al": {"Vzz_1e21_V_per_m2": -2.26, "asymmetry": 0.84, "Vzz_axis": "along a", "isotope": "27Al", "quadrupole_coupling_size_MHz": 8.01, "highest_NQR_line_MHz": 2.18}}}, "ground_state": {"method": "r²SCAN", "program": "dft", "energy_above_hull_meV_per_atom": 28, "magnetic_order": "none"}, "notes_on_the_results": {"notes": ["By Löwdin's projections, Al's p orbital along the axis of Vzz holds 1.06 electrons, and the two across it 0.75 each on average. These counts move charge from anions to cations, so they compare only between sites with like neighbours, and to about 0.03 electron. In our tests such counts followed large changes of a gradient, but not always those of about 10%.", "At Sc, Mg and Ga, a coarser mesh of k-points may change the gradient by up to a quarter, or by 0.04 × 10²¹ V/m² where it is small.", "Where the asymmetry is near 1, Vzz's sign and axis say little."]}, "run_times": {"this_property": ["r²SCAN single point with electric field gradients, 2 runs (4 atoms): 10 s (5,400 k-points) and 18 s (13,680 k-points) on 16 vCPUs (AMD EPYC).", "r²SCAN single point (4 atoms, 2,904 k-points): 20 s on 4 vCPUs (AMD EPYC).", "Together these used 8.8 vCPU-minutes."]}}